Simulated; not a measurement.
{"formula": "Na2Cu(CO3)(SO4)", "space_group": "P2_1/m", "property": "refractive index and optical absorption", "method": {"name": "r²SCAN by independent particles, moved to HSE06's gap, without excitons, local fields, phonons or spin–orbit coupling", "program": "dft", "known_error": "We have no test on magnets, and in our tests on 54 other crystals with direct gaps over 1.2 eV, it missed the refractive index measured below the gap by 3% on average."}, "notes": ["The onsets share the error of HSE06's gap. In our tests on nine magnetic oxides of copper, HSE06's gap was always wider than the measured one, by 1.4 eV on average.", "Coordinates of k are in the reciprocal axes of the conventional cell.", "The remaining notes are on the crystal's structure and ground state.", "r²SCAN can choose the wrong magnetic order, or give one to a crystal that really has none."], "caution": "Some of these results are doubtful; see the notes after them.", "values": {"refractive_index_at_long_wavelengths": 1.56, "electronic_permittivity": 2.44, "refractive_index_at_589_nm": 1.58, "refractive_index_at_589_nm_by_polarisation": {"along b": 1.48, "nearly perpendicular to the bc plane": 1.57, "at 6° from c": 1.68}, "birefringence_at_long_wavelengths": 0.178, "birefringence_at_589_nm": 0.2, "abbe_number": 43, "onset_of_direct_absorption_at_1_per_μm_eV": 4.15, "onset_above_band_gap_eV": 0.47, "onset_of_direct_absorption_at_10_per_μm_eV": 5.33, "direct_absorption_at_589_nm_per_μm": 0, "efficiency_of_an_ideal_solar_cell_0.5_μm_thick_by_direct_absorption_percent": 0.0}, "structure": {"cell": {"a": 4.997, "b": 7.162, "c": 8.547, "beta": 91.78}, "sites": [["Na", "4f", 0.2439, -0.0027, 0.2712], ["Cu", "2e", 0.7864, 0.25, 0.1409], ["C", "2e", 0.7279, 0.25, 0.4174], ["S", "2e", 0.2838, 0.25, 0.9075], ["O", "2e", 0.1606, 0.25, 0.0648], ["O", "2e", 0.5306, 0.25, 0.3133], ["O", "2e", 0.5845, 0.25, 0.9361], ["O", "2e", 0.6955, 0.25, 0.561], ["O", "2e", 0.9605, 0.25, 0.3533], ["O", "4f", 0.207, 0.081, 0.8209]], "relaxed_in": "r²SCAN", "starting_structure": "a calculated one from the Materials Project"}, "ground_state": {"method": "r²SCAN", "program": "dft", "energy_above_hull_meV_per_atom": 32, "magnetic_order": "ferromagnetic", "kind_of_order_is_decided_in_this_method": false}, "notes_on_the_results": {"notes": ["Every transition is moved up by 2.61 eV, which makes the least direct gap 4.14 eV, as in HSE06. The band gap in HSE06 is 3.68 eV, and without a phonon or the flip of a spin nothing is absorbed between the two.", "The transition across r²SCAN's least direct gap, at the zone-boundary point k = (0, 0.5, 0.5), is weak: its Kane energy 2|p|²/m is 0.01 eV, as a mean over polarisations. Several states lie at each end, and the Kane energy is summed over those at one end. The first transition at that point whose mean Kane energy is 1 eV or more lies 1.36 eV higher.", "Some polarisation reaches 1 per μm at 4.14 eV, and each has done so by 5.04 eV. But they don't all reach it at once until 6.05 eV.", "Up to 11 eV, the mean ε₂, smoothed by 0.1 eV, has peaks of 3.6 at 5.4 eV, 0.53 at 6.5 eV, 0.75 at 7.5 eV and 0.93 at 10.0 eV.", "The shift exceeds the gap that it corrects, so the strength of the absorption near the edge is uncertain. Where that absorption is strong, the index is uncertain too, even at long wavelengths. In a magnet one shift for all transitions is crude, and those within an ion's own shell, which colour many such crystals, are missing. Local fields, which are strong in a molecule or a molecular ion, would lower the index most along its bonds, and can halve the birefringence, though they hardly changed a carbonate's.", "The remaining notes are on the crystal's structure and ground state.", "The magnetic order is undecided, since the lowest states are too close to rank with confidence.", "Without a U, the gap in r²SCAN of a compound with moments on an open d shell can be several times too narrow."]}, "run_times": {"this_property": ["HSE06 single point with band energies (24 atoms, 30 k-points, bands at 7 k-points, spin-polarised): 80 s on 16 vCPUs (Intel Xeon).", "r²SCAN single point with independent-particle optics (24 atoms, 144 k-points, 72-point k-mesh for the optics, 158 bands, k·p interpolation between the k-points, spin-polarised): 85 s on 16 vCPUs (Intel Xeon).", "r²SCAN single point with independent-particle optics (24 atoms, 144 k-points, 1 k-point for the optics, 34 empty bands, spin-polarised): 87 s on 16 vCPUs (Intel Xeon).", "Together these used 67 vCPU-minutes."]}}